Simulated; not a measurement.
{"formula": "SrRuRhAs2", "space_group": "I-4m2", "property": "Mössbauer parameters", "of": {"nucleus": "99Ru"}, "method": {"name": "r²SCAN", "program": "dft", "known_error": "In our tests its isomer shifts missed 11 measured ones by 0.06 mm/s on average, of a range of 1.9."}, "notes": ["The parameters are for atoms at rest. Velocities are for the γ ray of 89.4 keV. The coupling is eQVzz, for the excited level's tabulated quadrupole moment Q of +231 mb (Stone, IAEA, INDC(NDS)-0833, 2021).", "The isomer shift is against Ru metal, from the density at the nucleus by a straight line that is fitted to the measured shifts of 11 sites. Four of those are complex ions, which we calculated in salts of our own choice. We haven't compared this nucleus's calculated couplings with measured ones."], "structure": {"cell": {"a": 4.088, "c": 12.011}, "sites": [["Sr", "2a", 0, 0, 0], ["Ru", "2c", 0, 0.5, 0.25], ["Rh", "2d", 0, 0.5, 0.75], ["As", "4e", 0, 0, 0.359]], "relaxed_in": "r²SCAN", "starting_structure": "a calculated one from the Open Quantum Materials Database"}, "values": {"sites": {"Ru": {"isomer_shift_mm_per_s": -0.53, "quadrupole_coupling_mm_per_s": 0.04, "Vzz_1e21_V_per_m2": 0.51, "asymmetry": 0, "Vzz_axis": "along c"}}}, "ground_state": {"method": "r²SCAN", "program": "dft", "energy_above_hull_meV_per_atom": 0, "magnetic_order": "none"}, "notes_on_the_results": {"notes": ["By Löwdin's projections, Ru's d orbitals hold 7.48 electrons, and dxy + dx²−y² − (dxz + dyz)/2 − dz² is −0.23, with z along the axis of Vzz. These counts move charge from anions to cations, so they compare only between sites with like neighbours, and to about 0.03 electron. A positive imbalance makes Vzz more positive, but uneven p orbitals, which aren't counted, often outweigh it."]}, "run_times": {"this_property": ["r²SCAN single point with electric field gradients, 2 runs (5 atoms): 25 s (1,944 k-points) and 49 s (4,000 k-points) on 4 vCPUs (AMD EPYC).", "r²SCAN single point (5 atoms, 864 k-points): 20 s on 4 vCPUs (AMD EPYC).", "Together these used 6.3 vCPU-minutes."]}}